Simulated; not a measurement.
{"formula": "TmVO3", "space_group": "Pnma", "property": "surface energy and band edges", "of": {"face": "(1 0 0)", "termination": "2 O, with Tm at 0.70 Å beneath it as cut"}, "method": {"name": "r²SCAN+U (U = 1 eV on V) on a slab", "program": "our DFT code"}, "notes": ["The cut breaks 15.3 Tm–O (2.26 to 2.43 Å) and 10.2 V–O (1.98 Å) bonds per nm², for the two new faces together.", "In the slab, the orbitals that have a U started from the crystal's own filling. The free atoms were slightly shaken. The outer ions' other fillings weren't searched, and one may lie lower.", "The slab is bare and stoichiometric. A learned potential (PET-OMat) chose its cut and starting positions, from which r²SCAN+U relaxed it.", "The remaining notes are on the crystal's structure and ground state.", "Tm is calculated as trivalent, with its 4f electrons held in the core, so their moment and levels are left out. Its PAW file is pslibrary's, regenerated with an added f projector that was set by agreement with VASP.", "Tm's empty 4f level may really lie below the conduction band, and narrow the gap.", "In our tests on oxides, the gap in r²SCAN with a U missed measured ones by 0.5 eV on average, and was about as often too wide as too narrow.", "r²SCAN+U can choose the wrong magnetic order, or give one to a crystal that really has none."], "caution": "Some of these results are doubtful; see the notes after them.", "structure": {"cell": {"a": 5.566, "b": 7.488, "c": 5.223}, "sites": [["Tm", "4c", 0.0742, 0.25, 0.4745], ["V", "4a", 0, 0, 0], ["O", "4c", 0.4556, 0.25, 0.6237], ["O", "8d", 0.1991, 0.5622, 0.6826]], "relaxed_in": "r²SCAN+U (U = 1 eV on V)", "starting_structure": "a calculated one from the Materials Project", "slab": {"atoms": 40, "thickness_A": 11.1, "surface_cell": {"a": 5.22, "b": 7.49, "gamma": 90.0}}}, "values": {"surface_energy_J_per_m2": null, "ionisation_energy_eV": null, "electron_affinity_eV": null}, "ground_state": {"method": "r²SCAN+U", "program": "our DFT code", "energy_above_hull_meV_per_atom": 0, "magnetic_order_without_4f_moments": "antiferromagnetic"}, "notes_on_the_results": {"notes": ["The slab, or the cell that it's set against, may not have kept the crystal's state of spins and orbitals. So its figures are unreliable, and none is given as a value."], "on_the_method": {"known_error": "None applies, since it gives no value."}}, "run_times": {"this_property": ["The learned potential PET-OMat, first guess at the structure, which DFT may not use (20 atoms): 14 s on 4 vCPUs (Intel Xeon).", "The learned potential PET-OMat, screening and relaxations of candidate slabs, 4 runs: from 97 s (at most 96 atoms, 1 face) to 6.5 min (at most 96 atoms, 11 faces) on 16 vCPUs (AMD EPYC), summing to 16 min.", "Our DFT code, r²SCAN+U relaxation in a fixed cell, 7 runs (spin-polarised): from 47 s (20 atoms, 60 k-points, 6 steps) to 11 min (80 atoms, 6 k-points, cell with vacuum, 7 steps) on 16 vCPUs (Intel Xeon), summing to 39 min.", "Our DFT code, r²SCAN+U single point, 2 runs (20 atoms, spin-polarised): 52 s (60 k-points) and 65 s (54 k-points) on 4 vCPUs (Intel Xeon).", "Our DFT code, r²SCAN+U single point, 10 runs (spin-polarised): from 24 s (20 atoms, 4×4×4 k-mesh) to 37 min (60 atoms, 110 k-points, cell with vacuum) on 16 vCPUs, summing to 56 min.", "Our DFT code, r²SCAN+U single point with band energies (120 atoms, 6 k-points, bands at 17 k-points, spin-polarised, cell with vacuum): 9.2 min on 16 vCPUs (Intel Xeon).", "Our DFT code, r²SCAN+U single point with band energies (20 atoms, 32 k-points, bands at 1 k-point, spin-polarised): 48 s on 4 vCPUs (Intel Xeon).", "Our DFT code, HSE06 single point with band energies (20 atoms, 32 k-points, bands at 4 k-points, spin-polarised): 3.9 min on 16 vCPUs (AMD EPYC).", "Our DFT code, HSE06 single point (80 atoms, 4 k-points, spin-polarised, cell with vacuum): 3.8 h on 32 vCPUs (Intel Xeon).", "Together these used 155 vCPU-hours.", "These runs were for 4 cuts of its faces together."]}}